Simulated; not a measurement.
{"formula": "ZrCrCo", "space_group": "Amm2", "property": "relaxed structure and formation energy", "method": {"name": "r²SCAN", "program": "dft", "known_error": "On magnetic metals in our tests, it missed measured formation enthalpies by 0.08 eV per atom and volumes by 2% on average. Its competing phases and elements may have used any of our builds. Put on one zero, their energies agreed within 0.13 meV per atom in nine of ten, but about one magnetic run in fifty ended in another state."}, "notes": ["A learned potential took the relaxation's first steps, and DFT finished it. No distortion of lower symmetry was looked for, except any that an order of spins or orbitals brings, so the crystal may be unstable against one.", "The hull is built from a list of measured and predicted phases of these elements, in the same method. Most of those were relaxed by a learned potential and then loosely by DFT, which in a few left the potential's cell as it was.", "In our tests the cohesive energies of 22 transition metals missed by 0.4 eV per atom on average, and a compound carries its elements' errors in proportion.", "The states at the Fermi level are averaged over about 0.1 eV.", "A label such as Zr1 counts that element's sites, in the structure's order.", "The relaxed crystal is itself among the listed phases, one from the Materials Project.", "r²SCAN puts the magnetic metals Cr, Fe and Co too low in energy beside many of their compounds, so one that has been made can seem unstable, most of all where that element is among its competing phases. In our tests, the formation energies of CoSb, Co₂P, Zr₂Co, HfCo₂, FeGe, FeSi and Cr₃Si lay about 0.1 to 0.2 eV per atom above measured ones, but those of Pt's alloys with Cr or Fe (CrPt₃, FePt, FePt₃ and Fe₃Pt) lay about as far below.", "r²SCAN can give a metal moments that are too large, or that the real one lacks, and can choose the wrong order."], "caution": "Some of these results are doubtful; see the notes after them.", "values": {"formation_energy_eV_per_atom": -0.029, "energy_above_hull_meV_per_atom": 182, "cohesive_energy_eV_per_atom": 4.66, "band_gap_eV": 0.0, "states_at_fermi_level_per_eV_per_atom": 0.84, "unenhanced_sommerfeld_coefficient_mJ_per_K2_per_mol_of_atoms": 1.98, "density_g_per_cm3": 7.49, "volume_Å3_per_atom": 14.95, "magnetic_order": "ferrimagnetic", "kind_of_order_is_decided_in_this_method": false, "net_moment_μB_per_formula_unit": 1.56, "dimensions_of_bonding": 3, "is_polar": true, "nearest_neighbours_Å": {"Co–Co": 2.38, "Cr–Cr": 2.41, "Cr–Co": 2.47, "Zr–Co": 2.88}, "neighbours": {"Zr1": "5 Co (2 at 2.89, 2 at 2.92 and 1 at 2.95 Å), 7 Cr at 2.91 to 3.04 Å and 4 Zr (2 at 3.06, 1 at 3.12 and 1 at 3.14 Å)", "Zr2": "7 Co at 2.88 to 3.00 Å, 5 Cr (2 at 2.91, 2 at 2.97 and 1 at 2.99 Å) and 4 Zr (1 at 2.99, 2 at 3.06 and 1 at 3.12 Å)", "Cr1": "4 Co (2 at 2.47, 1 at 2.48 and 1 at 2.60 Å), 2 Cr at 2.59 Å and 6 Zr (4 at 2.91, 1 at 2.99 and 1 at 3.04 Å) [icosahedron]", "Cr2": "4 Cr (1 at 2.41, 1 at 2.50 and 2 at 2.59 Å), 2 Co at 2.49 and 2.58 Å and 6 Zr (2 at 2.97, 2 at 2.98 and 2 at 2.99 Å) [icosahedron]", "Co1": "6 Cr (2 at 2.49, 2 at 2.58 and 2 at 2.60 Å) and 6 Zr (4 at 2.92 and 2 at 3.00 Å) [icosahedron]", "Co2": "2 Cr at 2.48 Å, 4 Co (2 at 2.49 and 2 at 2.59 Å) and 6 Zr (4 at 2.88 and 2 at 2.95 Å) [icosahedron]", "Co3": "4 Co at 2.38 to 2.59 Å, 2 Cr at 2.47 Å and 6 Zr (2 at 2.89, 2 at 2.94 and 2 at 2.95 Å) [icosahedron]"}, "lowest_mixture_of_other_formulas": [{"formula": "ZrCo", "space_group": "Pm-3m", "share_of_atoms": 0.667, "formation_energy_eV_per_atom": -0.318, "structure_is_from": "the Materials Project"}, {"formula": "Cr", "share_of_atoms": 0.333}], "energy_above_that_mixture_meV_per_atom": 182}, "structure": {"cell": {"a": 8.222, "b": 4.914, "c": 8.879}, "sites": [["Zr", "4c", 0.1908, 0, 0], ["Zr", "4c", 0.3183, 0, 0.331], ["Cr", "4c", 0.2598, 0, 0.6638], ["Cr", "4d", 0, 0.2455, 0.251], ["Co", "2a", 0, 0, 0.4964], ["Co", "2b", 0.5, 0, 0.8323], ["Co", "4e", 0.5, 0.2577, 0.578]], "relaxed_in": "r²SCAN", "before_relaxation": {"source": "a calculated one from the Materials Project", "space_group": "Amm2", "cell": {"a": 7.886, "b": 4.966, "c": 8.809}, "sites": [["Zr", "4c", 0.1928, 0, 0], ["Zr", "4c", 0.3157, 0, 0.3316], ["Cr", "4c", 0.2506, 0, 0.6683], ["Cr", "4d", 0, 0.2489, 0.2487], ["Co", "2a", 0, 0, 0.4933], ["Co", "2b", 0.5, 0, 0.8339], ["Co", "4e", 0.5, 0.2493, 0.5827]]}}, "notes_on_the_results": {"notes": ["The formation energy is relative to ω-Zr (lower in r²SCAN than its usual form), antiferromagnetic bcc Cr and ferromagnetic fcc Co (lower in r²SCAN than its usual form).", "Another structure of this formula, one from the Materials Project in space group Amm2 too, lies 3 meV per atom above the crystal, which counts as a tie, and has nearly the same volume.", "The magnetic order is undecided, since the lowest states are too close to rank with confidence.", "In its magnetic order, a distortion strains the crystal by up to 0.4% and shifts atoms by up to 0.06 Å, which is averaged out in the structure that is given."]}, "run_times": {"relaxation_and_ground_state": ["The learned potential PET-OMat, first guess at the structure, which DFT may not use (12 atoms): 11 s on 4 vCPUs (AMD EPYC).", "r²SCAN single point (12 atoms, 75 k-points, spin-polarised): 8.4 min on 4 vCPUs (Intel Xeon).", "r²SCAN single point, 5 runs (12 atoms, spin-polarised, light settings): from 93 s (240 k-points) to 11 min (288 k-points) on 16 vCPUs (Intel Xeon), summing to 30 min.", "r²SCAN relaxation, 6 runs (12 atoms, 240 k-points, spin-polarised): from 75 s (9 steps) to 5.0 min (11 steps) on 16 vCPUs, summing to 17 min.", "r²SCAN single point (12 atoms, 288 k-points, light settings): 38 s on 4 vCPUs (Intel Xeon).", "r²SCAN single point, 73 runs (spin-polarised): from 22 s (12 atoms, 288 k-points, light settings) to 3.6 min (12 atoms, 540 k-points) on 16 vCPUs, summing to 93 min.", "r²SCAN single point with band energies (12 atoms, 500 k-points, bands at 378 k-points, spin-polarised): 3.1 min on 16 vCPUs (Intel Xeon).", "Together these used 39 vCPU-hours."]}}